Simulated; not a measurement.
{"formula": "C13H12BrF3O2", "space_group": "P2_1", "property": "band gap", "method": {"name": "HSE06, without phonons or spin–orbit coupling, but for the values that name the coupling", "program": "dft", "known_error": "In our tests on crystals of molecules or rare-gas atoms, HSE06's gap was 2 to 4.6 eV narrower than our G₀W₀'s and 3.8 narrower than one measured band gap, though 0.3 above one edge of absorption."}, "notes": ["HSE06's band edges were sought on its k-mesh, at points where the ground state's bands lie at or near their edges, and where its own levels pointed to a narrower gap. So a place that symmetry doesn't fix is usually taken from those bands, and is only rough.", "Coordinates of k are in the reciprocal axes of the conventional cell."], "values": {"band_gap_eV": 4.11, "gap_type": "indirect, but nearly direct", "valence_top_at": "near k = (0.24, 0, −0.48)", "conduction_bottom_at": "Γ", "least_direct_gap_eV": 4.13, "least_direct_gap_at": "Γ", "band_gap_with_spin_orbit_eV": 4.1}, "structure": {"cell": {"a": 5.624, "b": 7.421, "c": 15.333, "beta": 100.75}, "sites": [["C", "2a", 0.0212, 0.0072, 0.3204], ["C", "2a", 0.0372, 0.9712, -0.0011], ["C", "2a", 0.0486, 0.6781, 0.634], ["C", "2a", 0.0496, 1, 0.1596], ["C", "2a", 0.135, 0.0573, 0.2421], ["C", "2a", 0.133, 0.9942, 0.9224], ["C", "2a", 0.1608, 0.0288, 0.0821], ["C", "2a", 0.2063, 0.9014, 0.388], ["C", "2a", 0.2548, 0.7133, 0.3572], ["C", "2a", 0.3582, 0.0748, 0.9301], ["C", "2a", 0.3878, 0.1103, 0.0871], ["C", "2a", 0.4839, 0.6282, 0.4046], ["C", "2a", 0.4861, 0.1341, 0.0115], ["H", "2a", 0.0356, 0.9486, 0.8585], ["H", "2a", 0.1179, 0.423, 0.8525], ["H", "2a", 0.137, 0.4055, 0.006], ["H", "2a", 0.1407, 0.8865, 0.4507], ["H", "2a", 0.1569, 0.2962, 0.7242], ["H", "2a", 0.3015, 0.1347, 0.258], ["H", "2a", 0.3784, 0.9736, 0.4031], ["H", "2a", 0.3387, 0.6968, 0.9844], ["H", "2a", 0.3632, 0.203, 0.6124], ["H", "2a", 0.4965, 0.6428, 0.4761], ["H", "2a", 0.4914, 0.1541, 0.1503], ["H", "2a", 0.4938, 0.4874, 0.3861], ["O", "2a", 0.1155, 0.6371, 0.2983], ["O", "2a", 0.1991, 0.4137, 0.7028], ["Br", "2a", 0.508, 0.0964, 0.8295], ["F", "2a", 0.1541, 0.6374, 0.5638], ["F", "2a", 0.1465, 0.2797, 0.398], ["F", "2a", 0.2057, 0.7802, 0.6887]], "relaxed_in": "r²SCAN+rVV10", "starting_structure": "a measured one from the Crystallography Open Database"}, "ground_state": {"method": "r²SCAN+rVV10", "program": "dft", "energy_above_hull_meV_per_atom": 236, "band_gap_eV": 3.39, "magnetic_order": "none"}, "notes_on_the_results": {"notes": ["The gap with spin–orbit coupling is HSE06's, less the 0.01 eV that the coupling takes from the gap in r²SCAN on this structure.", "The remaining notes are on the crystal's structure and ground state.", "Its volume ends 9% smaller than in the measured structure from which it began. The calculation leaves out thermal and zero-point expansion."]}, "run_times": {"this_property": ["HSE06 single point with band energies (62 atoms, 18 k-points, bands at 7 k-points): 97 s on 32 vCPUs (Intel Xeon).", "r²SCAN single point, 2 runs (62 atoms): 7 s (16 k-points) and 50 s (72 k-points) on 16 vCPUs.", "r²SCAN single point with band energies, 2 runs (62 atoms, 16 k-points): 25 s (bands at 16 k-points) and 68 s (bands at 67 k-points) on 16 vCPUs.", "r²SCAN+SOC single point with band energies (62 atoms, 16 k-points, with a search for the band edges over many further k-points): 3.8 min on 16 vCPUs (Intel Xeon).", "Together these used 2.5 vCPU-hours.", "Of these, the runs added for a study of the band edges with spin–orbit coupling (methods run: r²SCAN, r²SCAN+SOC) used 1.7 vCPU-hours.", "A calculation may also rest on runs that weren't added for it."]}}